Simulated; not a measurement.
{"film": "amorphous In–Ga–Zn oxide (In:Ga:Zn = 1:2:1)", "defect": "none", "method": "Plane-wave PAW DFT in VASP 6.6.1, with the potentials In_d, Ga_d_GW, Zn, O and H, at 450 eV, in a periodic amorphous cell of about 72 metal atoms, made self-consistent at the one k-point (¼, ¼, ¼). Each run begins with a rough one in PBEsol, which in a charged cell gives a BRMIX warning, as it starts from neutral atoms. Every run is a single point at a structure that r²SCAN relaxed in our DFT code, in a cell that a learned potential had quenched. The O K edge is the absorption of X-rays by one O's 1s electron, in the dipole approximation, as the mean of three polarisations. The cell is made self-consistent, without spin, with a whole 1s electron or half of one taken from that O and from the cell, in the meta-GGA r²SCAN or LAK. With that density held, the empty levels are found at four special k-points. A line's energy is its level, plus the cost in total energy of the whole hole in the same functional, plus one constant for each method, which puts crystalline ZnO's highest peak at 537.6 eV, the median of seven published spectra, which span 1.1 eV. Lines are Gaussians, 1 eV wide at half height, and there are no vibrations or excitations of a second electron. Everything is for 528 to 548 eV. The edge is where the cross-section first reaches 0.25 Mb, the mean energy is weighted by it, and a peak is a maximum that stands out by 3% of the highest. An initial-state shift is the depth of r²SCAN's 1s level with no hole, less the mean in the perfect cell. The O were drawn at random. In, Ga and Zn count as bonded to O within 2.65, 2.35 and 2.5 Å, and to H within 2.45, 2.2 and 2.25, and H to O within 1.3.", "film's_making": "The film is modelled by 8 cubic, periodic and stoichiometric cells of 171 atoms, with no surface and no hydrogen of their own. A learned potential cooled each from a melt, at 10 K/ps from 1,900 to 700 K, at no pressure. r²SCAN relaxed the cells to zero pressure, though a cube keeps a shear stress of about 1 GPa, and aged them: it put a vacancy (neutral, and +2) or a proton at each O, or a hydride beside each metal atom, relaxed, undid that and relaxed again, and kept any form that was over 0.04 eV lower with no O–O or metal–metal bond. A wider search can still find lower ones. A sputtered or ALD film isn't made so, and its structure may differ.", "known_errors": "At three sites in r²SCAN with a whole hole, a 3×3×3 mesh in place of the four k-points changed the cross-section by 1% on average, and moved the edge and peaks by at most 0.1 eV, though a faint peak can come or go. No larger cell was tried, and no second code has repeated a spectrum.", "lab_check": "Six measured peaks of crystalline β-Ga₂O₃, In₂O₃ and Mg(OH)₂ were compared with our nearest ones. On the scale that we had fixed beforehand, from the highest peaks of ZnO and MgO, r²SCAN's with a whole hole were 1.0 eV off on average, or 30% of the peaks' spacing, which misses our bar of 15%. That matched different peaks of MgO, so after seeing the spectra we set the scale here on ZnO alone. On it the miss is 0.5 eV (15%) with a whole hole in either functional, which is no fresh test. Half a hole does as well on the oxides, but gives no separate first peak in the hydroxide. The heights weren't checked, and we found no measured spectrum of a film like these or of a defect.", "series": "O K edges: perfect cells of amorphous In–Ga–Zn oxide (In:Ga:Zn = 1:2:1)", "cell": {"name": "cell 7", "atoms": "In18 Ga36 Zn18 O99", "side_Å": 12.81, "film's_density_g/cm³": 5.66}, "atoms": [{"O": "atom 149", "neighbours_(and_how_many_O_each_metal_has)": "Ga at 1.83 Å (4 O), Ga at 1.87 Å (4 O), Zn at 1.93 Å (4 O)", "initial-state_shift_in_r²SCAN_eV": 0.74, "cross-section_in_Mb_at_every_0.5_eV_from_528_eV": {"r²SCAN, whole hole": "0.00 0.00 0.00 0.00 0.00 0.00 0.00 0.01 0.05 0.10 0.21 0.52 0.91 1.11 1.19 1.25 1.19 1.07 1.06 1.01 0.88 0.76 0.69 0.67 0.55 0.41 0.30 0.26 0.26 0.30 0.34 0.38 0.38 0.37 0.36 0.35 0.35 0.37 0.36 0.34 0.30"}, "peaks_in_eV_(and_Mb)": {"r²SCAN, whole hole": "535.5 (1.25), 543.8 (0.38)", "r²SCAN, half a hole": "536.9 (1.35), 543.4 (0.46)", "LAK, whole hole": "535.6 (1.26), 543.7 (0.36)"}, "edge_eV": {"r²SCAN, whole hole": 533.09, "r²SCAN, half a hole": 533.09, "LAK, whole hole": 533.03}, "mean_energy_eV": {"r²SCAN, whole hole": 538.65, "r²SCAN, half a hole": 539.14, "LAK, whole hole": 538.58}}, {"O": "atom 170", "neighbours_(and_how_many_O_each_metal_has)": "Ga at 1.83 Å (4 O), In at 2.10 Å (5 O), In at 2.16 Å (5 O)", "initial-state_shift_in_r²SCAN_eV": -0.14, "cross-section_in_Mb_at_every_0.5_eV_from_528_eV": {"r²SCAN, whole hole": "0.00 0.00 0.00 0.00 0.00 0.00 0.02 0.09 0.25 0.53 0.91 1.14 1.07 0.91 0.80 0.75 0.78 0.82 0.73 0.70 0.70 0.59 0.51 0.49 0.47 0.44 0.41 0.38 0.35 0.33 0.33 0.36 0.41 0.42 0.43 0.46 0.47 0.42 0.38 0.39 0.40"}, "peaks_in_eV_(and_Mb)": {"r²SCAN, whole hole": "533.6 (1.15), 536.4 (0.82), 545.8 (0.48)", "r²SCAN, half a hole": "534.2 (1.06), 536.1 (0.99), 537.5 (0.96), 545.5 (0.55)", "LAK, whole hole": "533.5 (1.13), 536.2 (0.81), 545.7 (0.46)"}, "edge_eV": {"r²SCAN, whole hole": 532.0, "r²SCAN, half a hole": 532.04, "LAK, whole hole": 531.92}, "mean_energy_eV": {"r²SCAN, whole hole": 538.57, "r²SCAN, half a hole": 538.84, "LAK, whole hole": 538.51}}, {"O": "atom 74", "neighbours_(and_how_many_O_each_metal_has)": "Ga at 1.86 Å (4 O), Ga at 1.86 Å (5 O), In at 2.25 Å (6 O)", "initial-state_shift_in_r²SCAN_eV": -0.21, "cross-section_in_Mb_at_every_0.5_eV_from_528_eV": {"r²SCAN, whole hole": "0.00 0.00 0.00 0.00 0.00 0.00 0.01 0.05 0.14 0.35 0.72 1.03 1.04 0.83 0.61 0.59 0.69 0.81 0.95 1.00 0.95 0.88 0.80 0.71 0.66 0.62 0.56 0.47 0.41 0.36 0.33 0.33 0.33 0.32 0.33 0.35 0.34 0.33 0.33 0.34 0.35"}, "peaks_in_eV_(and_Mb)": {"r²SCAN, whole hole": "533.7 (1.07), 537.4 (1.00)", "r²SCAN, half a hole": "534.4 (0.97), 538.5 (1.18), 547.3 (0.42)", "LAK, whole hole": "533.7 (1.03), 537.4 (0.97)"}, "edge_eV": {"r²SCAN, whole hole": 532.32, "r²SCAN, half a hole": 532.29, "LAK, whole hole": 532.31}, "mean_energy_eV": {"r²SCAN, whole hole": 538.64, "r²SCAN, half a hole": 539.07, "LAK, whole hole": 538.62}}, {"O": "atom 121", "neighbours_(and_how_many_O_each_metal_has)": "Ga at 1.82 Å (4 O), Ga at 1.94 Å (5 O), In at 2.05 Å (5 O)", "initial-state_shift_in_r²SCAN_eV": -0.22, "cross-section_in_Mb_at_every_0.5_eV_from_528_eV": {"r²SCAN, whole hole": "0.00 0.00 0.00 0.00 0.00 0.00 0.02 0.07 0.15 0.30 0.46 0.63 0.82 0.93 0.96 0.89 0.83 0.81 0.82 0.86 0.88 0.82 0.74 0.67 0.59 0.50 0.46 0.51 0.56 0.55 0.49 0.42 0.38 0.36 0.38 0.38 0.34 0.30 0.29 0.31 0.35"}, "peaks_in_eV_(and_Mb)": {"r²SCAN, whole hole": "534.9 (0.96), 537.9 (0.88), 542.2 (0.56)", "r²SCAN, half a hole": "535.1 (0.94), 538.3 (1.06), 542.4 (0.80)", "LAK, whole hole": "534.9 (0.97), 537.9 (0.85), 542.3 (0.54)"}, "edge_eV": {"r²SCAN, whole hole": 532.35, "r²SCAN, half a hole": 532.38, "LAK, whole hole": 532.34}, "mean_energy_eV": {"r²SCAN, whole hole": 538.85, "r²SCAN, half a hole": 539.24, "LAK, whole hole": 538.84}}, {"O": "atom 80", "neighbours_(and_how_many_O_each_metal_has)": "Ga at 1.87 Å (4 O), Zn at 1.92 Å (4 O), Zn at 1.97 Å (4 O), Zn at 2.06 Å (4 O)", "initial-state_shift_in_r²SCAN_eV": 0.83, "cross-section_in_Mb_at_every_0.5_eV_from_528_eV": {"r²SCAN, whole hole": "0.00 0.00 0.00 0.00 0.00 0.00 0.00 0.01 0.06 0.14 0.25 0.41 0.72 1.00 1.09 1.16 1.31 1.31 1.13 0.99 0.94 0.89 0.80 0.67 0.56 0.45 0.40 0.38 0.35 0.35 0.34 0.34 0.31 0.27 0.25 0.26 0.27 0.29 0.28 0.27 0.30"}, "peaks_in_eV_(and_Mb)": {"r²SCAN, whole hole": "536.2 (1.34)", "r²SCAN, half a hole": "536.3 (1.38), 538.2 (1.34)", "LAK, whole hole": "536.2 (1.27)"}, "edge_eV": {"r²SCAN, whole hole": 533.02, "r²SCAN, half a hole": 533.04, "LAK, whole hole": 532.96}, "mean_energy_eV": {"r²SCAN, whole hole": 538.5, "r²SCAN, half a hole": 538.93, "LAK, whole hole": 538.44}}, {"O": "atom 110", "neighbours_(and_how_many_O_each_metal_has)": "Ga at 1.81 Å (4 O), Zn at 1.95 Å (4 O), In at 2.19 Å (6 O)", "initial-state_shift_in_r²SCAN_eV": -0.34, "cross-section_in_Mb_at_every_0.5_eV_from_528_eV": {"r²SCAN, whole hole": "0.00 0.00 0.00 0.00 0.00 0.01 0.03 0.09 0.20 0.40 0.65 0.85 0.90 0.82 0.80 0.86 0.87 0.88 1.06 1.22 1.13 0.83 0.59 0.52 0.51 0.41 0.32 0.28 0.30 0.33 0.32 0.30 0.30 0.35 0.38 0.36 0.32 0.31 0.31 0.29 0.28"}, "peaks_in_eV_(and_Mb)": {"r²SCAN, whole hole": "533.9 (0.91), 537.6 (1.23), 545.0 (0.38)", "r²SCAN, half a hole": "537.6 (1.53), 544.6 (0.45)", "LAK, whole hole": "533.8 (0.90), 537.6 (1.19), 542.7 (0.33), 545.0 (0.37)"}, "edge_eV": {"r²SCAN, whole hole": 532.14, "r²SCAN, half a hole": 532.11, "LAK, whole hole": 532.13}, "mean_energy_eV": {"r²SCAN, whole hole": 538.35, "r²SCAN, half a hole": 538.71, "LAK, whole hole": 538.33}}, {"O": "atom 93", "neighbours_(and_how_many_O_each_metal_has)": "Ga at 1.85 Å (5 O), Ga at 1.87 Å (5 O), In at 2.11 Å (6 O)", "initial-state_shift_in_r²SCAN_eV": -0.72, "cross-section_in_Mb_at_every_0.5_eV_from_528_eV": {"r²SCAN, whole hole": "0.00 0.00 0.00 0.00 0.00 0.01 0.02 0.06 0.12 0.21 0.34 0.53 0.83 0.98 0.83 0.70 0.71 0.78 0.83 0.90 0.95 0.94 0.90 0.78 0.67 0.67 0.70 0.65 0.59 0.51 0.42 0.37 0.32 0.30 0.31 0.33 0.34 0.33 0.32 0.35 0.37"}, "peaks_in_eV_(and_Mb)": {"r²SCAN, whole hole": "534.4 (0.98), 538.1 (0.95), 540.9 (0.70)", "r²SCAN, half a hole": "534.6 (0.83), 538.6 (1.16), 540.7 (0.90)", "LAK, whole hole": "534.5 (0.96), 538.4 (0.92), 541.0 (0.66)"}, "edge_eV": {"r²SCAN, whole hole": 532.65, "r²SCAN, half a hole": 532.8, "LAK, whole hole": 532.69}, "mean_energy_eV": {"r²SCAN, whole hole": 539.04, "r²SCAN, half a hole": 539.48, "LAK, whole hole": 539.05}}, {"O": "atom 140", "neighbours_(and_how_many_O_each_metal_has)": "Ga at 1.94 Å (5 O), Zn at 2.09 Å (4 O), In at 2.23 Å (6 O), In at 2.38 Å (6 O)", "initial-state_shift_in_r²SCAN_eV": -0.4, "cross-section_in_Mb_at_every_0.5_eV_from_528_eV": {"r²SCAN, whole hole": "0.00 0.00 0.00 0.00 0.00 0.02 0.07 0.18 0.34 0.54 0.85 1.08 1.03 0.87 0.71 0.61 0.55 0.53 0.61 0.72 0.77 0.70 0.65 0.73 0.82 0.83 0.68 0.50 0.42 0.40 0.39 0.40 0.40 0.39 0.36 0.37 0.37 0.33 0.29 0.26 0.24"}, "peaks_in_eV_(and_Mb)": {"r²SCAN, whole hole": "533.6 (1.09), 537.9 (0.77), 540.2 (0.84)", "r²SCAN, half a hole": "533.9 (1.09), 537.8 (0.86), 540.2 (1.14)", "LAK, whole hole": "533.6 (1.07), 538.0 (0.73), 540.3 (0.80)"}, "edge_eV": {"r²SCAN, whole hole": 531.73, "r²SCAN, half a hole": 531.57, "LAK, whole hole": 531.73}, "mean_energy_eV": {"r²SCAN, whole hole": 538.52, "r²SCAN, half a hole": 538.74, "LAK, whole hole": 538.53}}], "mean_spectrum_of_those_atoms": {"cross-section_in_Mb_at_every_0.5_eV_from_528_eV": {"r²SCAN, whole hole": "0.00 0.00 0.00 0.00 0.00 0.01 0.02 0.07 0.16 0.32 0.55 0.77 0.91 0.93 0.87 0.85 0.87 0.88 0.90 0.92 0.90 0.80 0.71 0.66 0.60 0.54 0.48 0.43 0.41 0.39 0.37 0.36 0.36 0.35 0.35 0.36 0.35 0.33 0.32 0.32 0.32", "r²SCAN, half a hole": "0.00 0.00 0.00 0.00 0.01 0.02 0.05 0.10 0.18 0.31 0.47 0.63 0.78 0.86 0.86 0.88 0.91 0.94 1.01 1.09 1.11 1.05 0.97 0.89 0.82 0.73 0.63 0.57 0.54 0.52 0.49 0.46 0.43 0.42 0.43 0.42 0.40 0.38 0.37 0.37 0.37", "LAK, whole hole": "0.00 0.00 0.00 0.00 0.00 0.01 0.03 0.08 0.17 0.33 0.55 0.77 0.90 0.91 0.86 0.85 0.86 0.85 0.86 0.88 0.86 0.77 0.68 0.63 0.58 0.52 0.46 0.41 0.39 0.38 0.37 0.36 0.35 0.34 0.34 0.35 0.34 0.32 0.31 0.31 0.32"}, "peaks_in_eV_(and_Mb)": {"r²SCAN, whole hole": "534.3 (0.94), 537.6 (0.92)", "r²SCAN, half a hole": "537.8 (1.11)", "LAK, whole hole": "534.3 (0.92), 537.6 (0.88)"}, "edge_eV": {"r²SCAN, whole hole": 532.3, "r²SCAN, half a hole": 532.3, "LAK, whole hole": 532.28}, "mean_energy_eV": {"r²SCAN, whole hole": 538.64, "r²SCAN, half a hole": 539.02, "LAK, whole hole": 538.62}}, "run_times": ["r²SCAN ground state, with core levels and field gradients, in VASP (171 atoms): 662 s on 16 vCPUs (AMD EPYC).", "r²SCAN single point with a core hole, and its absorption at that density, in VASP, 8 runs (171 atoms): 1,639 to 3,384 s each on 16 vCPUs (AMD EPYC, Intel Xeon).", "r²SCAN single point with half a core hole, and its absorption at that density, in VASP, 8 runs (171 atoms): 1,550 to 4,222 s each on 16 vCPUs (AMD EPYC, Intel Xeon).", "LAK single point with a core hole, and its absorption at that density, in VASP, 8 runs (171 atoms): 1,551 to 3,756 s each on 16 vCPUs (AMD EPYC).", "LAK ground state, with core levels and field gradients, in VASP (171 atoms): 570 s on 16 vCPUs (AMD EPYC)."]}